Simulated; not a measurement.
{"formula": "Li2SrSiO4", "space_group": "P3_121", "property": "piezoelectric response", "method": {"name": "r²SCAN, from the Berry phases and stresses of strained cells, the Born charges and the vibrations at Γ, at 0 K", "program": "dft", "known_error": "In our tests of r²SCAN on three crystals like wurtzite, d₃₃ was 2 to 20% from the measured one, and a soft crystal's coefficients, or those whose electrons' and atoms' parts largely cancel, can be much further off."}, "notes": ["The coefficients are the independent ones of one domain, in Voigt's notation, with x along a and y in the plane of a and b. e is for a held strain, and d for a free crystal. Both change sign in the inverted crystal.", "The remaining notes are on the crystal's structure and ground state.", "The gap in r²SCAN is typically 20 to 30% too narrow, by our tests."], "structure": {"cell": {"a": 5.014, "c": 12.435}, "sites": [["Li", "6c", 0.0724, 0.4093, 0.4208], ["Sr", "3a", 0.4178, 0, "1/3"], ["Si", "3b", 0.2778, 0, "5/6"], ["O", "6c", 0.0352, 0.4856, 0.0602], ["O", "6c", 0.0679, 0.7612, 0.4963]], "relaxed_in": "r²SCAN", "starting_structure": "a calculated one from the Materials Project"}, "values": {"largest_longitudinal_e_C_per_m2": 0.19, "largest_longitudinal_d_pC_per_N": 1.7, "largest_shear_d_pC_per_N": 3.5, "size_of_hydrostatic_d_pC_per_N": 0.0, "largest_longitudinal_g_mV_m_per_N": 24.0, "largest_thickness_coupling_k2_percent": 0.3, "largest_shear_thickness_coupling_k2_percent": 0.9, "largest_clamped_film_e31f_C_per_m2": 0.26, "largest_harvesting_figure_GPa": 0.95, "e_C_per_m2": {"e11": 0.19, "e14": -0.03}, "d_pC_per_N": {"d11": 1.7, "d14": -1.0}, "elastic_constants_GPa": {"C11": 170, "C12": 53.6, "C13": 55.1, "C33": 202, "C44": 63.4, "C14": 8.3}}, "ground_state": {"method": "r²SCAN", "program": "dft", "energy_above_hull_meV_per_atom": 0, "magnetic_order": "none"}, "notes_on_the_results": {"notes": ["The longitudinal e is largest in size along a, at +0.19 C/m². Of that, −0.18 comes from the electrons with the atoms held, and +0.37 from the atoms' shifts, to which the vibration at 865 cm⁻¹ (57% O and 42% Si, by kinetic energy) gives +0.20.", "A plate's most nearly longitudinal thickness vibration has a coupling k² of up to 0.3%, with the plate's normal along a. Along it, the static permittivity with the cell held is 8.0, and the stiffness against stretching is 170 GPa. A shear thickness vibration's k² is up to 0.9%, with the normal along (x, y, z) = (0.00, −0.99, 0.15). Its motion is along (x, y, z) = (1.00, 0.00, 0.00), with an e of 0.19 C/m² in size and a stiffness at zero field of 55.7 GPa. The static permittivity along that normal is 7.9.", "In a film that its substrate holds in the plane, the transverse coefficient e₃₁,f, which is the charge on its faces for a stretch in the plane, is up to 0.26 C/m² in size, with the film's normal along a. With that normal, e₃₁,f is −0.26 C/m² for a stretch along (x, y, z) = (0.00, 0.98, 0.21), against −0.05 for one across that. Of the −0.26, +0.22 comes from the electrons with the atoms held, and −0.48 from the atoms' shifts, to which the vibration at 865 cm⁻¹ (57% O and 42% Si, by kinetic energy) gives −0.27. The harvesting figure e₃₁,f²/ε is up to 0.95 GPa, with the normal along a, where the film's relative permittivity is 8.0.", "In size, the largest longitudinal d is 1.7 pC/N, along a. The largest voltage coefficient g of a plate with electrodes on its faces, which is d over the free crystal's permittivity, both along its normal, is 24.0 mV m/N, along a. The largest shear coefficient of any cut is 3.5 pC/N in size, with the field along (x, y, z) = (0.00, −0.99, 0.14), and the shear in a plane that contains the field. The crystal isn't polar, so an equal pressure on all sides gives no polarisation."]}, "run_times": {"this_property": ["r²SCAN DFPT Γ-point phonons, permittivity and Born charges with their ground state (24 atoms, 50 k-points, further k-points of its own for the field's response): 3.2 min on 4 vCPUs (Intel Xeon 6975P-C).", "r²SCAN single point with Berry-phase polarisation, 5 runs (24 atoms, 50 k-points): 13 to 20 s each on 4 vCPUs (AMD EPYC), summing to 89 s.", "Together these used 19 vCPU-minutes."]}}